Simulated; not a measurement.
{"formula": "LaAgSn", "space_group": "P6_3mc", "property": "optical response and colour of a metal", "method": {"name": "r²SCAN", "program": "dft", "known_error": "In our tests on 21 metals, its reflectance near 633 nm missed the measured one by 4 percentage points in the median, but by 19 to 28 in copper, TiN and AuAl₂, and in an earlier test by 38 in VN."}, "notes": ["The spectrum is that of independent particles, without local fields or spin–orbit coupling. The free electrons' damping isn't calculated, but taken as 0.1 eV. The transitions between bands are smeared by 0.1 eV, and their lifetimes, which would smooth peaks and dips, are left out.", "A reflectance is a flat surface's at normal incidence, and the colour is that of its mirror reflection in daylight. They and ε are means over polarisations. The film is free-standing and has that mean ε, and the sunlight is AM1.5G. The sphere is far smaller than the wavelength, and a value for a range is a mean over photon energy. The dip is the lowest clear local minimum from 390 to 750 nm, and its place is only rough.", "r²SCAN puts the filled d bands of Ag too high, so any transitions from them begin too low, in a true metal by some tenths of an eV. r²SCAN misplaces the f levels of La, so the transitions from or to them are unreliable."], "caution": "Some of these results are doubtful; see the notes after them.", "values": {"unscreened_plasma_energy_of_free_electrons_eV": null, "polarisation_of_plasmon_and_onset": "none, as they are those of the mean ε", "lowest_plasmon_eV": null, "interband_onset_eV": null, "reflectance_percent": {"450 nm": 54, "550 nm": 50, "633 nm": 55, "650 nm": 56}, "permittivity_at_633_nm": {"ε1": 0.15, "ε2": 22}, "dip_in_reflectance": {"wavelength_nm": 520, "reflectance_percent": 49}, "interband_ε2": {"0.5 eV": 4.3, "0.75 eV": 12, "1 eV": 18, "1.25 eV": 19, "1.5 eV": 36, "2 eV": 21, "3 eV": 10, "5 eV": 7.7}, "colour_CIELAB": {"L*": 77, "a*": 4, "b*": -1, "C*": 4}, "sunlight_absorbed_by_an_opaque_piece_percent": 47, "daylight_through_a_10_nm_film_percent": 24, "width_of_hyperbolic_range_eV": 0.0, "absorption_of_a_small_sphere_in_water_um2_per_um3": {"400 to 700 nm": 16, "700 to 1350 nm": 2.7}, "mean_interband_ε2_from_800_to_2500_nm": 18}, "structure": {"cell": {"a": 4.82, "c": 7.992}, "sites": [["La", "2a", 0, 0, 0], ["Ag", "2b", "1/3", "2/3", 0.209], ["Sn", "2b", "1/3", "2/3", 0.78]], "relaxed_in": "r²SCAN", "starting_structure": "a calculated one from the Open Quantum Materials Database"}, "ground_state": {"method": "r²SCAN", "program": "dft", "energy_above_hull_meV_per_atom": 0, "magnetic_order": "none"}, "notes_on_the_results": {"notes": ["In this method it is a semimetal, whose few free carriers depend on how the Fermi level is smeared. Their plasma energy comes out about 1.0 eV (1.2 across c and 0.7 along c), which is too rough to count as a value, and the plasmon gets none either.", "Up to 8 eV, the mean ε₂ of the transitions between bands has a local peak of 41 at 1.6 eV. It is already over 1 at 0.3 eV, the lowest energy that is looked at, so no onset is given.", "At 633 nm, by axis, ε is 4.4 + 20i across c and −8.4 + 25i along c. Depending on the polarisation, it reflects 50% across c and 64% along c, a contrast of 14 points.", "The absorption of a small sphere of it in water has no strong, clear peak between 0.5 and 5 eV, but rises to 73 μm² per μm³ by 5 eV. The sphere's plasmon needs ε₁ near −3.5 and a small ε₂.", "From 1.74 eV to 2.34 eV, ε₁ is negative for one polarisation and positive for another, and that is the widest of several such stretches. But to count as hyperbolic it has to be larger in size than ε₂ in both, and no such range is 0.05 eV wide. Within that stretch it comes nearest at 2.04 eV, where ε is 4.6 + 19i across c and −7.2 + 21i along c.", "The remaining notes are on the crystal's structure and ground state.", "Learned potentials relaxed some other structures of this formula and put them higher, and DFT didn't calculate them, so one may still be lower."]}, "run_times": {"this_property": ["r²SCAN single point with independent-particle optics (6 atoms, 486 k-points, 69 empty bands): 16 min on 4 vCPUs (AMD EPYC)."]}}